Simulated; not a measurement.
{"formula": "ThGa2", "space_group": "I4_1/amd", "property": "electric field gradients and quadrupole couplings", "method": {"name": "r²SCAN", "program": "dft", "known_error": "In our tests on 74 crystals, 83 quadrupole couplings of various elements lay typically 10% from the measured ones, and within 25% four times in five, though small ones can be far off."}, "notes": ["The gradients are for atoms at rest. Vzz is the tensor's principal value of largest size. A coupling is the size of eQVzz/h, for the isotope's tabulated quadrupole moment Q (Stone, IAEA, INDC(NDS)-0833, 2021).", "Spin–orbit coupling is left out, which can move the gradients at and beside Th. In our tests it moved some heavy elements' by next to nothing, and Bi's in Bi₂Se₃ by over half.", "We haven't compared a gradient at Th with measurement, so the known error doesn't cover it."], "caution": "Some of these results are doubtful; see the notes after them.", "structure": {"origin_choice": 2, "cell": {"a": 4.263, "c": 14.639}, "sites": [["Th", "4a", 0, 0.75, 0.125], ["Ga", "8e", 0, 0.25, 0.2917]], "relaxed_in": "r²SCAN", "starting_structure": "a measured one from the Crystallography Open Database"}, "values": {"sites": {"Th": {"Vzz_1e21_V_per_m2": -1.71, "asymmetry": 0.0, "isotope": "229Th", "quadrupole_coupling_size_MHz": 128, "highest_NQR_line_MHz": 38.5}, "Ga": {"Vzz_1e21_V_per_m2": -2.25, "asymmetry": 0.19, "Vzz_axis": "at right angles to c", "isotope": "69Ga", "quadrupole_coupling_size_MHz": 9.29, "highest_NQR_line_MHz": 4.67}}}, "ground_state": {"method": "r²SCAN", "program": "dft", "energy_above_hull_meV_per_atom": 0, "magnetic_order": "none"}, "notes_on_the_results": {"notes": ["By Löwdin's projections, Ga's p orbital along the axis of Vzz holds 0.86 electrons, and the two across it 0.75 each on average. These counts move charge from anions to cations, so they compare only between sites with like neighbours, and to about 0.03 electron. In our tests an imbalance of under 0.2 electron followed the gradient poorly.", "At Th, a coarser mesh of k-points may change the gradient by up to a quarter, or by 0.04 × 10²¹ V/m² where it is small."]}, "run_times": {"this_property": ["r²SCAN single point with electric field gradients (6 atoms, 3,087 k-points): 7 s on 16 vCPUs (AMD EPYC).", "r²SCAN single point with electric field gradients (6 atoms, 1,728 k-points): 20 s on 4 vCPUs (AMD EPYC).", "r²SCAN single point (6 atoms, 800 k-points): 13 s on 4 vCPUs (AMD EPYC).", "Together these used 4.1 vCPU-minutes."]}}